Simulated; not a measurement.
{"film": "amorphous In–Ga oxide (In:Ga = 1:5)", "defect": "one added H", "series": "Added H atoms in amorphous In–Ga oxide (In:Ga = 1:5), from site to site", "method": "Plane-wave PAW DFT in our DFT code, at the one k-point (¼, ¼, ¼) and at the film's own fixed lattice. r²SCAN found the structures, with the middle of a smooth cutoff at 330 eV in the searches and then at 540 eV. HSE06, DD-PBE0 and HISS are single points at those structures, at 510 eV. DD-PBE0 has 1/ε∞ = 0.298 of exact exchange, by the film's calculated ε∞, and HISS is a double range-separated hybrid. An even number of electrons was relaxed without spin, and then tested for a lower magnetic state in r²SCAN, but in the hybrids only at saddles with a narrow gap. \"HSE06, relaxed\" is no single point, but has each structure converged again in HSE06. At each charge DFT relaxed starting structures about the site, and for a full shell that stayed there a learned potential proposed more. The lowest form at the site was taken, which needn't be the lowest in the cell. Where hops were searched, it then settled, step by step, into any lower minimum that it reaches with its electrons kept, either over less than 0.2 eV or, if that minimum is no hop away, by a way no higher than its lowest hop. Values are for the settled form unless they say otherwise. H was searched throughout one sphere, of radius 3.5 Å about an O, so its forms lie at different places. At +1 it's a hydroxyl. At −1 it was searched as H⁻ on metal, and separately as a hydroxyl beside two electrons that metals trap within 4.2 Å of the H, and a level takes the lower of those in each method unless it says otherwise. That second search mostly began by drawing two metals together as the O between them made way. It had no learned potential, hops or settling, so how fast its form arises is unknown, and charge 0 wasn't started from it. A hop moves an O or H by over 1.5 Å to another site, or changes what an H is bonded to. It keeps any trapped electrons at every minimum and saddle on its way, and in r²SCAN has a barrier back of at least 0.15 eV. Its barrier is r²SCAN's highest saddle over the start, with no zero-point energy or correction for images. Where it has several, those within 0.1 eV of that one were tested too, and some lower ones, as where its prefactor is large. Its rate adds the waiting time over any of them that lengthens the wait by a quarter or more in some method. An untested one may still be the slowest. A rate is along that one way, and counts no time in any minimum but the start. A hop's end may fall further. A single hop may be undone, so these aren't the activation energies of diffusion. Climbing-image nudged elastic bands (NEBs) ran towards the likeliest neighbouring minima. A saddle was sought at each hump, and any that converged was relaxed down both sides, until saddles, or NEBs with no hump, joined the two ends, or a few rounds had run. The lowest hops found are given, with each sort of end in turn. Rates are from harmonic transition-state theory with quantum modes and no thermal expansion, times Skodje and Truhlar's tunnelling factor for a parabolic barrier. A prefactor is one saddle's rate divided by exp(−barrier/kT), so it includes the zero-point energy, which the barrier leaves out. Every method's rate has r²SCAN's prefactor, in which any other mode within 15 cm⁻¹ of zero counts as 15. The modes are the whole cell's, at the lower cutoff. Structures and charges are r²SCAN's. In, Ga and Zn count as bonded to O within 2.65, 2.35 and 2.5 Å, and to H within 2.45, 2.2 and 2.25. A bond to O is broken or made if it passes that by 0.15 Å on both sides. Coordinates are in Å from the O, the vacant site, the H or the middle of two H.", "film's_making": "The film is modelled by 8 cubic, periodic and stoichiometric cells of 180 atoms, with no surface and no hydrogen of their own. A learned potential cooled each from a melt, at 10 K/ps from 1,900 to 700 K, at no pressure. r²SCAN relaxed the cells to zero pressure, though a cube keeps a shear stress of about 1 GPa, and aged them: it put a vacancy (neutral, and +2) or a proton at each O, or a hydride beside each metal atom, relaxed, undid that and relaxed again, and kept any form that was over 0.04 eV lower with no O–O or metal–metal bond. A wider search can still find lower ones. A sputtered or ALD film isn't made so, and its structure may differ.", "known_errors": "At 34 sites r²SCAN's search was repeated with twice the effort and another seed. Of their 50 lowest barriers, 37 stayed within 0.05 eV. The rest moved by a median of 24%, and three several-fold, mostly as the defect began in another form. At the full cutoff and with opposite finite differences, 12 hops' r²SCAN prefactors moved by 0.08 of a decade (root mean square; 20%), but the harmonic approximation itself wasn't tested. Converged again in cells eight times as large, in r²SCAN at the lower cutoff, 61 barriers moved by 0.10 eV (root mean square; 12% of their mean), and most where the defect rearranges the film widely. Nine more had saddles whose filled level lay over r²SCAN's conduction edge or within 0.3 eV of it, and at least four of those ionised. Even with their electrons kept at the defect, the nine fell by 25% on average (17% in HSE06 at those structures), and two by over 75%. At the same structures, 31 r²SCAN barriers differed in VASP by 0.05 eV (root mean square; 6%). Against the RPA at the same structures, 36 barriers of defects with H were on average 12% lower in r²SCAN, and 7 to 8% in HSE06 and DD-PBE0, while HISS's scattered by 12%. For 24 of bare vacancies, the root mean square difference was 5% in HSE06 and DD-PBE0, 10% in r²SCAN and 14% in HISS. ", "lab_check": "We found no measurement of single hops in a film, or of H⁻'s, so only H⁺'s long-range diffusion was tested. For H⁺ in crystalline In₂O₃, HSE06's diffusivity at 450 °C was 6 times the measured one, within our bar of 30 times, but its activation energy was 44% (0.21 eV) too high, which misses our bar of 25%. In amorphous InGaZnO₄, HSE06's diffusivity (a geometric mean of eight cells) was off from four measured ones by a factor of 12 (from the logarithms' root mean square), within the bar of 30, being about 12 times too low at 100 °C and 19 times too high at 400. Its activation energy was 54% (0.44 eV) over the slope through those four, which misses the bar of 25%, and the other methods' were 46 to 68% over. The search was widened after the first comparison, in which HSE06 had a factor of 14 and 61%. The four are from one study, by way of a later paper's figure, of films rich in H whose ratio we took to be 1:1:1, and don't lie on one line: deuterium's slope up to 200 °C is 0.89 eV, and H's from 300 °C is 1.29. In crystalline ZnO, where we set no bar as measured slopes disagree, HSE06's diffusivity at 300 °C was about 85 times two measured ones, which traps may lower. Models of films' anneals and transistors' drift that were built on like calculations have missed their tests against measurements.", "cell": {"atoms": "In12 Ga60 O108", "side_Å": 12.97, "film's_density_g/cm³": 5.5}, "site": "cell 1, site 81, an O that was chosen at random, apart from its cell's others", "charges": [{"charge": "+1", "start": {"hydrogen_is": "a hydroxyl", "hydrogen": [{"nearest_O_Å": 0.978, "next_O_Å": 2.04, "between_those_O_Å": 2.67, "nearest_O's_metals": "Ga at 2.07 Å (5 O), In at 2.24 Å (6 O), In at 2.26 Å (6 O)", "Bader_charge_e": 0.61}]}, "search": "19 relaxations at neighbouring places, 32 NEBs and 46 saddles", "hops": [{"hop": "the proton moves to another O", "saddles_on_the_way": 1, "H_moves_Å": [1.61], "film's_change": {"furthest_move": "O by 0.36 Å", "bonds_broken": "1 Ga–O"}, "saddle": {"its_unstable_mode_moves_most": "H", "hydrogen": [{"nearest_O_Å": 1.215, "next_O_Å": 1.28, "between_those_O_Å": 2.39, "nearest_O's_metals": "Ga at 1.86 Å (5 O), In at 2.20 Å (6 O), Ga at 2.31 Å (6 O)", "Bader_charge_e": 0.61}], "atoms_within_3.5_Å_of_the_moving_H_xyz": "H 0.00 0.00 0.00; O 0.76 -0.79 -0.52; O -0.68 0.32 1.03; In -0.19 -1.87 1.14; O 2.09 1.18 0.88; Ga 0.58 1.25 2.24; O 1.42 -1.02 2.29; O -1.78 1.97 -1.12; Ga 0.99 -1.64 -2.16; Ga 2.70 -0.73 0.73; O 1.26 1.75 -2.11; In -2.21 1.91 1.01; Ga 2.61 1.52 -0.90; O -1.34 -2.95 -0.22; Ga -0.23 2.71 -1.77; O -0.34 2.84 1.61; O -3.08 -1.02 -0.89"}, "end": {"hydrogen_is": "a hydroxyl", "hydrogen": [{"nearest_O_Å": 0.977, "next_O_Å": 1.91, "between_those_O_Å": 2.76, "nearest_O's_metals": "Ga at 1.87 Å (5 O), In at 2.19 Å (5 O)", "Bader_charge_e": 0.61}]}, "end_over_the_start_eV": {"r²SCAN": -0.26, "HSE06": -0.33, "DD-PBE0": -0.36, "HISS": -0.42, "HSE06, relaxed": -0.33}, "barrier_eV": {"r²SCAN": 0.42, "HSE06": 0.44, "DD-PBE0": 0.47, "HISS": 0.52, "HSE06, relaxed": 0.44}, "barrier's_range_across_methods": {"eV": 0.1, "percent_of_their_mean": 22}, "notes": ["It has no rates, as the start or the saddle has another imaginary mode, or the saddle none."]}, {"hop": "the proton moves to another O", "saddles_on_the_way": 1, "H_moves_Å": [1.41], "film's_change": {"furthest_move": "In by 0.40 Å"}, "saddle": {"its_unstable_mode_moves_most": "H", "hydrogen": [{"nearest_O_Å": 1.177, "next_O_Å": 1.31, "between_those_O_Å": 2.44, "nearest_O's_metals": "Ga at 1.88 Å (4 O), Ga at 1.99 Å (5 O), In at 2.60 Å (6 O)", "Bader_charge_e": 0.62}], "atoms_within_3.5_Å_of_the_moving_H_xyz": "H 0.00 0.00 0.00; O -0.40 0.76 -0.81; O 0.21 -0.48 1.20; In -1.22 1.06 1.63; Ga 1.05 1.69 -1.57; O 0.77 1.92 1.94; In 0.78 -2.51 1.09; O 2.11 -1.89 -0.41; O -1.87 -2.07 -0.66; Ga 1.71 0.27 2.39; Ga -1.54 0.76 -2.44; O -3.09 0.10 1.09; O 2.52 0.74 -2.01; O 3.17 0.18 1.02", "imaginary_wavenumber_cm⁻¹": 938}, "end": {"hydrogen_is": "a hydroxyl", "hydrogen": [{"nearest_O_Å": 0.978, "next_O_Å": 2.19, "between_those_O_Å": 2.84, "nearest_O's_metals": "Ga at 1.96 Å (4 O), Ga at 2.05 Å (5 O), In at 2.54 Å (6 O)", "Bader_charge_e": 0.61}]}, "end_over_the_start_eV": {"r²SCAN": 0.47, "HSE06": 0.45, "DD-PBE0": 0.46, "HISS": 0.49, "HSE06, relaxed": 0.44}, "barrier_eV": {"r²SCAN": 0.67, "HSE06": 0.66, "DD-PBE0": 0.69, "HISS": 0.75, "HSE06, relaxed": 0.65}, "barrier's_range_across_methods": {"eV": 0.11, "percent_of_their_mean": 16}, "zero-point_change_eV": -0.14, "rates": {"100 °C": {"prefactor_THz": 1200.0, "log10_of_the_rate_per_second": {"r²SCAN": 6.0, "HSE06": 6.2, "DD-PBE0": 5.8, "HISS": 4.9, "HSE06, relaxed": 6.4}, "range_in_decades": 1.4, "H's_rate_over_D's": 4.2}, "250 °C": {"prefactor_THz": 330.0, "log10_of_the_rate_per_second": {"r²SCAN": 8.0, "HSE06": 8.2, "DD-PBE0": 7.9, "HISS": 7.3, "HSE06, relaxed": 8.3}, "range_in_decades": 1.0, "H's_rate_over_D's": 2.9}, "400 °C": {"prefactor_THz": 170.0, "log10_of_the_rate_per_second": {"r²SCAN": 9.2, "HSE06": 9.3, "DD-PBE0": 9.1, "HISS": 8.6, "HSE06, relaxed": 9.4}, "range_in_decades": 0.8, "H's_rate_over_D's": 2.3}}}, {"hop": "the proton moves to another O", "saddles_on_the_way": 2, "H_moves_Å": [2.06], "film's_change": {"furthest_move": "O by 0.41 Å"}, "saddle": {"its_unstable_mode_moves_most": "O", "hydrogen": [{"nearest_O_Å": 0.978, "next_O_Å": 2.21, "between_those_O_Å": 3.06, "nearest_O's_metals": "Ga at 1.90 Å (4 O), Ga at 1.99 Å (6 O), In at 2.46 Å (6 O)", "Bader_charge_e": 0.62}], "moving_O's_metals": "In at 2.09 Å (6 O), Ga at 2.10 Å (5 O), In at 2.11 Å (5 O)", "atoms_within_3.5_Å_of_the_moving_O_xyz": "O 0.00 0.00 0.00; In -0.87 1.85 -0.43; Ga -0.32 -0.36 2.05; In 1.14 -1.73 -0.42; H -0.87 -0.47 -1.98; Ga 2.10 1.18 0.85; O 0.35 -2.06 1.52; O -1.66 1.03 1.86; O 1.23 0.66 2.43; O 1.09 2.59 0.03; O -1.57 -0.97 -2.44; O 2.82 -1.01 0.81; O -2.88 1.03 -0.66; O -0.37 1.74 -2.57; Ga -3.03 -0.10 0.90; O 2.31 -0.97 -1.97; O 0.05 -3.03 -1.66", "imaginary_wavenumber_cm⁻¹": 111}, "end": {"hydrogen_is": "a hydroxyl", "hydrogen": [{"nearest_O_Å": 0.988, "next_O_Å": 1.89, "between_those_O_Å": 2.77, "nearest_O's_metals": "Ga at 1.91 Å (4 O), Ga at 1.97 Å (5 O), In at 2.65 Å (6 O)", "Bader_charge_e": 0.62}]}, "end_over_the_start_eV": {"r²SCAN": 0.71, "HSE06": 0.7, "DD-PBE0": 0.72, "HISS": 0.77, "HSE06, relaxed": 0.7}, "barrier_eV": {"r²SCAN": 0.87, "HSE06": 0.85, "DD-PBE0": 0.85, "HISS": 0.86, "HSE06, relaxed": 0.85}, "barrier's_range_across_methods": {"eV": 0.02, "percent_of_their_mean": 2}, "zero-point_change_eV": -0.02, "rates": {"100 °C": {"prefactor_THz": 8.1, "log10_of_the_rate_per_second": {"r²SCAN": 1.2, "HSE06": 1.5, "DD-PBE0": 1.4, "HISS": 1.3, "HSE06, relaxed": 1.5}, "range_in_decades": 0.3, "H's_rate_over_D's": 1.1}, "250 °C": {"prefactor_THz": 7.9, "log10_of_the_rate_per_second": {"r²SCAN": 4.6, "HSE06": 4.7, "DD-PBE0": 4.7, "HISS": 4.6, "HSE06, relaxed": 4.7}, "range_in_decades": 0.2, "H's_rate_over_D's": 1.0}, "400 °C": {"prefactor_THz": 7.8, "log10_of_the_rate_per_second": {"r²SCAN": 6.4, "HSE06": 6.5, "DD-PBE0": 6.5, "HISS": 6.5, "HSE06, relaxed": 6.6}, "range_in_decades": 0.2, "H's_rate_over_D's": 1.0}}}]}, {"charge": "−1", "start": {"hydrogen_is": "H on metal", "hydrogen": [{"nearest_O_Å": 2.427, "its_metals": "Ga at 1.66 Å (5 O), In at 2.29 Å (6 O)", "Bader_charge_e": -0.49}]}, "search": "22 relaxations at neighbouring places, 13 NEBs and 20 saddles", "ionising": "It can give electrons to the conduction band, as it becomes a hydroxyl. In r²SCAN the lowest such way found has its top 1.45 eV over the start. That is only an upper bound, and has no rate, since the band lies well over its true edge at this k-point.", "hops": [{"hop": "H moves among the metals", "saddles_on_the_way": 1, "H_moves_Å": [3.8], "film's_change": {"furthest_move": "O by 0.45 Å"}, "saddle": {"its_unstable_mode_moves_most": "H", "hydrogen": [{"nearest_O_Å": 2.26, "its_metals": "In at 1.74 Å (4 O), Ga at 2.03 Å (4 O)", "Bader_charge_e": -0.43}], "atoms_within_3.5_Å_of_the_moving_H_xyz": "H 0.00 0.00 0.00; In 1.55 -0.70 0.35; Ga -1.74 -0.14 1.04; Ga 0.15 2.15 -0.48; O -1.32 1.70 0.70; O -0.91 -1.84 1.01; O 1.86 1.38 -0.65; O -0.97 1.43 -1.92; Ga -0.76 -0.19 -2.73; Ga -0.60 -2.73 -0.62; O -2.83 -0.02 -0.51; O 1.29 -2.40 -0.96; O 1.11 -0.44 -2.90; O -1.06 -1.98 -2.23; O 1.83 -1.76 2.11; O 0.60 0.74 3.28; Ga 2.31 0.93 -2.36", "imaginary_wavenumber_cm⁻¹": 109}, "end": {"hydrogen_is": "H on metal", "hydrogen": [{"nearest_O_Å": 2.337, "its_metals": "Ga at 1.68 Å (4 O), In at 1.95 Å (6 O)", "Bader_charge_e": -0.5}]}, "end_over_the_start_eV": {"r²SCAN": 0.39, "HSE06": 0.41, "DD-PBE0": 0.44, "HISS": 0.5, "HSE06, relaxed": 0.4}, "barrier_eV": {"r²SCAN": 1.23, "HSE06": 1.16, "DD-PBE0": 1.19, "HISS": 1.24, "HSE06, relaxed": 1.16}, "barrier's_range_across_methods": {"eV": 0.08, "percent_of_their_mean": 7}, "zero-point_change_eV": -0.02, "rates": {"100 °C": {"prefactor_THz": 47.0, "log10_of_the_rate_per_second": {"r²SCAN": -2.9, "HSE06": -2.0, "DD-PBE0": -2.3, "HISS": -3.0, "HSE06, relaxed": -2.0}, "range_in_decades": 1.1, "H's_rate_over_D's": 1.0}, "250 °C": {"prefactor_THz": 49.0, "log10_of_the_rate_per_second": {"r²SCAN": 1.8, "HSE06": 2.5, "DD-PBE0": 2.3, "HISS": 1.8, "HSE06, relaxed": 2.5}, "range_in_decades": 0.8, "H's_rate_over_D's": 1.0}, "400 °C": {"prefactor_THz": 50.0, "log10_of_the_rate_per_second": {"r²SCAN": 4.5, "HSE06": 5.0, "DD-PBE0": 4.8, "HISS": 4.4, "HSE06, relaxed": 5.0}, "range_in_decades": 0.6, "H's_rate_over_D's": 1.0}}}, {"hop": "H moves among the metals", "saddles_on_the_way": 1, "H_moves_Å": [2.42], "film's_change": {"furthest_move": "O by 0.71 Å", "move_over_0.5_Å": "2 O", "bonds_broken": "1 Ga–O", "bonds_made": "2 Ga–O"}, "saddle": {"its_unstable_mode_moves_most": "H", "hydrogen": [{"nearest_O_Å": 2.221, "its_metals": "Ga at 1.75 Å (4 O), Ga at 1.96 Å (4 O)", "Bader_charge_e": -0.48}], "atoms_within_3.5_Å_of_the_moving_H_xyz": "H 0.00 0.00 0.00; Ga -0.14 1.74 -0.10; Ga -0.54 -0.31 1.86; O 0.58 1.32 1.69; O -1.10 1.14 -1.73; O -0.76 -1.71 -1.78; Ga -2.09 -0.40 -1.52; In 1.29 -0.92 -2.09; O -0.72 -2.09 1.43; O 1.75 -1.95 -0.36; O -2.75 -0.30 0.21; O 3.00 0.36 0.41; Ga 2.68 -1.29 1.06; O -1.67 2.67 0.39; O -1.97 0.88 2.44; In 0.26 -3.31 -0.03; O 0.41 3.06 -1.38", "imaginary_wavenumber_cm⁻¹": 264}, "end": {"hydrogen_is": "H on metal", "hydrogen": [{"nearest_O_Å": 2.26, "its_metals": "Ga at 1.55 Å (3 O)", "Bader_charge_e": -0.43}]}, "end_over_the_start_eV": {"r²SCAN": 0.9, "HSE06": 0.86, "DD-PBE0": 0.85, "HISS": 0.8, "HSE06, relaxed": 0.85}, "barrier_eV": {"r²SCAN": 1.23, "HSE06": 1.22, "DD-PBE0": 1.23, "HISS": 1.29, "HSE06, relaxed": 1.21}, "barrier's_range_across_methods": {"eV": 0.08, "percent_of_their_mean": 6}, "zero-point_change_eV": -0.03, "rates": {"100 °C": {"prefactor_THz": 27.0, "log10_of_the_rate_per_second": {"r²SCAN": -3.2, "HSE06": -3.0, "DD-PBE0": -3.2, "HISS": -3.9, "HSE06, relaxed": -2.9}, "range_in_decades": 1.1, "H's_rate_over_D's": 1.3}, "250 °C": {"prefactor_THz": 23.0, "log10_of_the_rate_per_second": {"r²SCAN": 1.5, "HSE06": 1.7, "DD-PBE0": 1.5, "HISS": 1.0, "HSE06, relaxed": 1.7}, "range_in_decades": 0.8, "H's_rate_over_D's": 1.2}, "400 °C": {"prefactor_THz": 21.0, "log10_of_the_rate_per_second": {"r²SCAN": 4.1, "HSE06": 4.2, "DD-PBE0": 4.1, "HISS": 3.7, "HSE06, relaxed": 4.3}, "range_in_decades": 0.6, "H's_rate_over_D's": 1.2}}}]}], "note_on_the_runs": "A run of rough relaxations has up to four, with the time of all and the steps of the longest.", "run_times": ["rough r²SCAN relaxations of a search, in our DFT code, 12 runs (181 atoms): 197 to 1,404 s each on 4 vCPUs (AMD EPYC, Intel Xeon).", "rough r²SCAN bands, with their saddles and descents, in our DFT code, 45 runs (181 atoms): 388 to 11,303 s each on 4 vCPUs (AMD EPYC, Intel Xeon).", "r²SCAN saddle search and single point, in our DFT code, 6 runs (181 atoms): 214 to 465 s each on 8 vCPUs (AMD EPYC, Intel Xeon).", "single points in HSE06, DD-PBE0, HISS, with the search for lower states, in our DFT code, 10 runs (181 atoms): 40 to 70 s each on one H100.", "HSE06 saddle search and single point, in our DFT code, 5 runs (181 atoms): 30 to 39 s each on one H100.", "r²SCAN relaxation and single point, in our DFT code, 5 runs (181 atoms): 173 to 422 s each on 8 vCPUs (AMD EPYC, Intel Xeon).", "HSE06 relaxation and single point, in our DFT code, 5 runs (181 atoms): 24 to 36 s each on one H100.", "the whole cell's rough r²SCAN force constants, by finite differences, in our DFT code, 7 runs (181 atoms): 199 to 263 s each on one H100."]}